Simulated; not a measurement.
{"formula": "MgNb3Co8", "space_group": "P3m1", "property": "magnetocrystalline anisotropy and orbital moments", "method": {"name": "r²SCAN with spin–orbit coupling, in the projected form, by second variation, summed by tetrahedra, without the spins' canting", "program": "dft", "known_error": "On 20 ferromagnetic metals in our tests, given their measured structures and orders, it had the measured easy direction for 16 and the anisotropy constant within a factor of two for 10, but another order can reverse its sign. r²SCAN has no unique form for spins that can tilt. On 60 random magnets with small cells, in the DFT code but with smearing, older PAW data and coarser k-meshes, the spin–orbit part in its multicollinear form, which we trust less, differed from the projected form's by a median of 21%, and had the other sign for 6."}, "notes": ["The anisotropy is for 0 K, and includes the dipolar energy. We haven't tested the orbital moments against measurements.", "An element's sites are numbered as they come in the structure.", "The remaining notes are on the crystal's structure and ground state.", "r²SCAN puts the magnetic metals Cr, Fe and Co too low in energy beside many of their compounds, so one that has been made can seem unstable, most of all where that element is among its competing phases.", "r²SCAN can give a metal moments that are too large, or that the real one lacks, and can choose the wrong order."], "caution": "Some of these results are doubtful; see the notes after them.", "structure": {"cell": {"a": 4.788, "c": 7.867}, "sites": [["Mg", "1a", 0, 0, 0], ["Nb", "1a", 0, 0, 0.3796], ["Nb", "1b", "1/3", "2/3", 0.4979], ["Nb", "1b", "1/3", "2/3", 0.8707], ["Co", "1c", "2/3", "1/3", 0.4377], ["Co", "1c", "2/3", "1/3", 0.9386], ["Co", "3d", 0.4973, 0.5027, 0.1871], ["Co", "3d", 0.8359, 0.1641, 0.6891]], "relaxed_in": "r²SCAN", "starting_structure": "a calculated one from the Alexandria database"}, "values": {"anisotropy_constant_MJ_per_m3": 0.095, "anisotropy_energy_meV_per_magnetic_atom": 0.012, "easy_axis": "c", "direction_is_clear_of_the_k_point_error": false, "spin_magnetisation_T": 1.02, "orbital_moments_μB": {"spins along c": {"Nb1": 0.006, "Nb2": 0.009, "Nb3": -0.02, "Co1": 0.119, "Co2": 0.095, "Co3": 0.087, "Co4": 0.095}, "spins along a": {"Nb1": 0.011, "Nb2": -0.002, "Nb3": -0.005, "Co1": 0.098, "Co2": 0.083, "Co3": 0.089, "Co4": 0.098}}}, "ground_state": {"method": "r²SCAN", "program": "dft", "energy_above_hull_meV_per_atom": 18, "magnetic_order": "ferromagnetic"}, "notes_on_the_results": {"notes": ["Spin–orbit coupling is added to the collinear state by second variation. In r²SCAN the spin moments within atomic spheres are Mg −0.06, Nb1 0.17, Nb2 0.42, Nb3 −0.21, Co1 1.82, Co2 1.71, Co3 1.81, Co4 1.77 μB. The magnetic atoms are taken to be those of Co1, Co2, Co3 and Co4.", "The easy axis comes out as c. Spins at right angles to it, along a, cost 0.0116 meV per magnetic atom more, so K = 0.095 MJ/m³, to within about 0.099 from the k-points and how they are summed. K is too near its error, so which direction is easier isn't settled.", "In meV per magnetic atom, the energy along a less that along c is made of +0.0370 from spin–orbit coupling in second variation with smearing, −0.0241 from removing the smearing and −0.0013 from the dipolar fields between the atoms (without a sample's shape). Half the change in each element's spin–orbit energy is Mg +0.0001, Nb −0.0120, Co +0.0493. That splits what two elements cause together equally between them, and would add up to the first part if second order were exact. The shares leave out what removing the smearing adds, so they are at best a rough guide to which element causes the anisotropy.", "Orbital moments are means over a site's atoms, projected on orthogonalised (Löwdin) atomic orbitals, in second variation, and positive where parallel to the atom's spin.", "The anisotropy field 2|K|/M would be 0.236 T and the hardness 0.34, but no field, magnetic hardness or energy product is given as a value, since K's sign isn't settled.", "The dipolar part is summed over the spin density of the run without spin–orbit coupling. It leaves out each atom's field on itself, taking an atom to be all the points that lie nearest to it.", "In its projected form, r²SCAN sees the spin density only along the direction that is being tested, so a tilt of the spins away from that direction has no exchange field. Symmetry lets the spins cant when they lie along some of these directions. The projected form leaves out the energy of that canting, which can exceed the whole anisotropy, and reverse its sign.", "The finest k-mesh has 7,776 points. The directions' energies are summed on it by tetrahedra, which have no smearing but converge more slowly with the k-mesh. The density, the spin and orbital moments and the elements' shares have a Gaussian smearing of 0.1 eV. The PAW data and the cutoff, of 561 eV, are the defaults of the DFT code."]}, "run_times": {"this_property": ["r²SCAN single point (12 atoms, 288 k-points, spin-polarised): 34 s on 8 vCPUs (Intel Xeon).", "NumPy and SciPy, dipolar sum over the spin density: 5 s on 8 vCPUs (Intel Xeon).", "r²SCAN single point with force-theorem magnetic anisotropy, continued from the converged state, 2 runs (12 atoms, 288 k-points, spin-polarised): 4.2 min (2,304-point k-mesh for the non-self-consistent bands) and 17 min (7,776-point k-mesh for the non-self-consistent bands) on 8 vCPUs (Intel Xeon).", "Together these used 2.9 vCPU-hours."]}}